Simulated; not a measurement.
{"formula": "Sn2As2Te5", "space_group": "P-3m1", "property": "spin–orbit splittings at the band edges", "method": {"name": "r²SCAN with spin–orbit coupling", "program": "dft", "known_error": "In our tests on 11 semiconductors with no atom heavier than tellurium, r²SCAN's split-off energies were typically 5% under the measured ones (in Carrier and Wei, arXiv:cond-mat/0403409), while its gaps are usually too narrow, and its spin splittings have had only one test against measurement (Sakano et al., arXiv:1205.3005)."}, "notes": ["The bands, and so the gap, were made self-consistent with spin–orbit coupling, with no atom moved.", "The remaining notes are on the crystal's structure and ground state.", "With spin–orbit coupling a gap in r²SCAN+rVV10 is usually too narrow, so it needn't be nearer the real one than the gap without."], "caution": "The crystal's structure or ground state is in some doubt; see the notes after the results.", "structure": {"cell": {"a": 4.239, "c": 17.031}, "sites": [["Sn", "2d", "1/3", "2/3", 0.1148], ["As", "2c", 0, 0, 0.3325], ["Te", "1a", 0, 0, 0], ["Te", "2d", "1/3", "2/3", 0.419], ["Te", "2d", "1/3", "2/3", 0.7739]], "relaxed_in": "r²SCAN+rVV10", "starting_structure": "a calculated one, made by putting other elements into a structure from the Materials Project or the Crystallography Open Database and relaxing it with the learned potential PET-OMat"}, "values": {"r²SCAN_gap_without_the_coupling_eV": 0.15, "r²SCAN_gap_with_the_coupling_eV": 0.0}, "ground_state": {"method": "r²SCAN+rVV10", "program": "dft", "energy_above_hull_meV_per_atom": 34, "magnetic_order": "none"}, "notes_on_the_results": {"notes": ["With the coupling any gap is under 0.05 eV in this functional, so there are no band edges to tell of.", "HSE06 with the coupling keeps a gap, of 0.11 eV.", "The remaining notes are on the crystal's structure and ground state.", "In r²SCAN+rVV10, a gap as narrow as this crystal's is often half the real one, or less."]}, "run_times": {"this_property": ["r²SCAN single point, 2 runs (9 atoms): 8 s (36 k-points) and 14 s (225 k-points) on 4 vCPUs (AMD EPYC).", "r²SCAN single point with band energies, 2 runs (9 atoms, 144 k-points): 11 s (bands at 96 k-points) and 12 s (bands at 78 k-points) on 16 vCPUs (AMD EPYC).", "r²SCAN single point with band energies, 3 runs (9 atoms, 144 k-points): from 13 s to 25 s (both of those: bands at 51 k-points) on 4 vCPUs, summing to 53 s.", "r²SCAN+SOC single point with band energies (9 atoms, 98 k-points, with a search for the band edges over many further k-points): 26 s on 16 vCPUs (AMD EPYC).", "Together these used 18 vCPU-minutes."]}}